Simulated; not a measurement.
{"formula": "MgPtCuIn", "space_group": "F-43m", "property": "Bader charges", "method": {"name": "r²SCAN, with Bader's analysis of the density", "program": "our DFT code", "known_error": "In our tests on over 100 crystals, our DFT code's and VASP's mean charges of an element differed by 0.01 e in the median, and by about 0.3 e at most, in perchlorates, where our DFT code's match a calculation with all the electrons."}, "notes": ["A Bader charge is not an oxidation state: in a salt it's usually smaller, and in an alloy it also counts how the atoms share the space.", "Our own script averages the atoms' charges, and gives any maximum of the density on a bond between two like atoms of a non-metal or metalloid to those atoms.", "Electrons between the atoms, as in an electride, count as an atom's unless the density has a maximum there.", "The values leave out spin–orbit coupling."], "structure": {"cell": {"a": 6.379}, "sites": [["Mg", "4a", 0, 0, 0], ["Pt", "4c", 0.25, 0.25, 0.25], ["Cu", "4d", 0.75, 0.75, 0.75], ["In", "4b", 0.5, 0.5, 0.5]], "relaxed_in": "r²SCAN", "starting_structure": "a calculated one from the Open Quantum Materials Database"}, "values": {"mean_charges_e": {"Mg": 1.62, "Pt": -1.76, "Cu": -0.3, "In": 0.45}, "mean_basin_volumes_Å3": {"Mg": 5.5, "Pt": 26.4, "Cu": 15.9, "In": 17.1}}, "ground_state": {"method": "r²SCAN", "program": "our DFT code", "energy_above_hull_meV_per_atom": 63, "magnetic_order": "none"}, "run_times": {"this_property": ["Our DFT code, r²SCAN single point with Bader charges (4 atoms, 15×15×15 k-mesh): 15 s on 4 vCPUs (AMD EPYC)."]}}